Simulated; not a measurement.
{"formula": "LiYb2Cl5", "space_group": "C2/c", "property": "effective masses", "method": {"name": "r²SCAN without spin–orbit coupling or phonons, as the bare bands' conductivity masses, averaged over each edge's carriers at 300 K", "program": "The DFT code and BoltzTraP2 26.3.1"}, "notes": ["A carrier's mass is the harmonic mean over directions.", "The distance to the next band is the least at one k-point, among the states within 0.1 eV of the edge.", "Spin–orbit coupling on its heavy atoms can change the masses markedly.", "Values are capped at 50 mₑ. A heavier mass is only rough, and the interpolation's noise can make it far too light.", "r²SCAN puts ytterbium's filled 4f states too high, so the holes here may be theirs where a real crystal's aren't.", "Coordinates of k are in the reciprocal axes of the conventional cell.", "The remaining notes are on the crystal's structure and ground state.", "r²SCAN binds trivalent Yb too weakly, by about 0.6 eV for each Yb atom beyond its usual error, and divalent YbCl₂ by 0.4, in our tests against measurement.", "r²SCAN puts ytterbium's filled 4f states too high, so the real gap may be much wider than r²SCAN's.", "With spin–orbit coupling a gap in r²SCAN is usually too narrow, so it needn't be nearer the real one than the gap without."], "caution": "Some of these results are doubtful; see the notes after them.", "values": {"electron_mass_mₑ": 0.39, "electron_masses_by_direction_mₑ": {"at 12° from the normal to the ab plane": 0.37, "along b": 0.39, "at 12° from a": 0.41}, "electron_density_of_states_mass_mₑ": 0.38, "effective_density_of_conduction_states_at_300_K_per_cm3": 5.9e+18, "conduction_bottom_at": "Γ", "distance_to_the_next_conduction_band_eV": 0.7, "hole_mass_mₑ": "over 50", "hole_masses_by_direction_mₑ": {"at 2° from c": "over 50", "along b": "over 50", "at 2° from the normal to the bc plane": "over 50"}, "hole_density_of_states_mass_mₑ": "over 50", "valence_top_at": "zone-boundary point k = (0.5, 0.5, 0)", "distance_to_the_next_valence_band_eV": 0.0}, "structure": {"cell": {"a": 15.224, "b": 6.469, "c": 7.112, "beta": 95.66}, "sites": [["Li", "4c", 0.25, 0.25, 0], ["Yb", "8f", 0.1036, 0.2257, 0.5697], ["Cl", "4e", 0, 0.0681, 0.25], ["Cl", "8f", 0.0915, 0.3812, 0.925], ["Cl", "8f", 0.219, 0.0727, 0.3159]], "relaxed_in": "r²SCAN", "starting_structure": "a calculated one from the Materials Project"}, "ground_state": {"method": "r²SCAN", "program": "dft", "energy_above_hull_meV_per_atom": 6, "magnetic_order": "none"}, "notes_on_the_results": {"notes": ["The valence band comes within 0.02 eV of its top at Γ too.", "Holes, whose edge lies at the zone-boundary point k = (0.5, 0.5, 0): 460 mₑ at 2° from c, 780 along b and 1200 at 2° from the normal to the bc plane, with a harmonic mean of 690. Their band comes within 0.02 eV of that edge at Γ, where the gap counts as direct. Their density-of-states mass, with all bands and valleys, is 110 mₑ. At the edge's own wavevector, the next band lies 0.01 eV lower. Among the states within 0.1 eV of the edge, that vertical distance falls to zero.", "The gap of these bands, 1.59 eV, is well under HSE06's, 3.79, so their edges may be other states than the real ones, or have other shapes.", "The interpolation failed our checks on a uniform k-mesh of 162 points, so these masses are from one of 480, with any finer points near the band edges.", "A check of the slopes at some points suggests that the interpolation makes the holes about 12% too heavy."], "on_the_method": {"known_error": "We have no test on bands as narrow as its holes', whose masses depend strongly on the functional, and whose real carriers often hop as small polarons."}}, "run_times": {"this_property": ["r²SCAN single point with band energies, 12 runs (16 atoms, 36 k-points): from 10 s (bands at 50 k-points) to 44 s (bands at 423 k-points) on 16 vCPUs (AMD EPYC), summing to 5.3 min.", "r²SCAN single point with band energies, 2 runs (16 atoms, 36 k-points, bands at 1 k-point): 12 to 18 s each on 4 vCPUs (AMD EPYC).", "BoltzTraP2, band interpolation and Boltzmann transport (16 atoms, 29 bands, 371 irreducible k-points): 47 s on 4 vCPUs (Intel Xeon).", "BoltzTraP2, band interpolation and Boltzmann transport (16 atoms, 29 bands, 857 irreducible k-points): 2.2 min on 32 vCPUs (AMD EPYC).", "Together these used 2.7 vCPU-hours."]}}